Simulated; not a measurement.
{"formula": "PdPt2Ga2", "space_group": "C2/m", "property": "electric field gradients and quadrupole couplings", "method": {"name": "r²SCAN", "program": "our DFT code", "known_error": "These runs use's own PAW data, which differ from the ground state's."}, "notes": ["The gradients are for atoms at rest. Vzz is the tensor's principal value of largest size. A coupling is the size of eQVzz/h, for the isotope's tabulated quadrupole moment Q (Stone, IAEA, INDC(NDS)-0833, 2021).", "Spin–orbit coupling is left out, which can move the gradients at and beside Pt. In our tests it moved some heavy elements' by next to nothing, and Bi's in Bi₂Se₃ by over half.", "We haven't compared a gradient at Pt with measurement, so the known error doesn't cover it."], "caution": "Some of these results are doubtful; see the notes after them.", "values": {"sites": {"Pd": {"Vzz_1e21_V_per_m2": 4.53, "asymmetry": 0.11, "isotope": "105Pd", "quadrupole_coupling_size_MHz": 72.3, "highest_NQR_line_MHz": 21.6}, "Pt": {"Vzz_1e21_V_per_m2": 15.2, "asymmetry": 0.4, "Vzz_axis": "at 34° to its shortest bond (to Ga)"}, "Ga": {"Vzz_1e21_V_per_m2": -4.59, "asymmetry": 0.82, "isotope": "69Ga", "quadrupole_coupling_size_MHz": 19.0, "highest_NQR_line_MHz": 10.5}}}, "structure": {"cell": {"a": 7.737, "b": 4.131, "c": 5.095, "beta": 102.63}, "sites": [["Pd", "2a", 0, 0, 0], ["Pt", "4i", 0.3059, 0, 0.6917], ["Ga", "4i", 0.3616, 0, 0.2179]], "relaxed_in": "r²SCAN", "starting_structure": "a calculated one from the Alexandria database"}, "ground_state": {"method": "r²SCAN", "program": "our DFT code", "energy_above_hull_meV_per_atom": 42, "magnetic_order": "none"}, "notes_on_the_results": {"notes": ["By Löwdin's projections in our DFT code, Pt's d orbitals hold 9.04 electrons, and dxy + dx²−y² − (dxz + dyz)/2 − dz² is 0.00, with z along the axis of Vzz. These counts move charge from anions to cations, so they compare only between sites with like neighbours, and to about 0.03 electron. A positive imbalance makes Vzz more positive, but uneven p orbitals, which aren't counted, often outweigh it.", "The gradient at Pd and Pt is what is left of large parts that cancel. In our repeats of gradients over 0.3 × 10²¹ V/m² that passed our other checks, our DFT code's and VASP's sizes differed by over a quarter at 3 of 36 sites of Pd.", "At Pd and Ga, a coarser mesh of k-points may change the gradient by up to a quarter, or by 0.04 × 10²¹ V/m² where it is small.", "Where the asymmetry is near 1, Vzz's sign and axis say little."]}, "run_times": {"this_property": ["Our DFT code, r²SCAN single point with electric field gradients (5 atoms, 5,808 k-points): 23 s on 16 vCPUs (Intel Xeon).", "Our DFT code, r²SCAN single point with electric field gradients on a coarser k-mesh as a check (5 atoms, 2,640 k-points): 80 s on 4 vCPUs (Intel Xeon).", "Our DFT code, r²SCAN single point (5 atoms, 1,200 k-points): 24 s on 4 vCPUs (AMD EPYC).", "Together these used 13 vCPU-minutes."]}}